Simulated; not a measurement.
{"formula": "La2YSbO7", "space_group": "Imma", "property": "electronic permittivity and Born charges", "method": {"name": "HSE06 perturbation theory, with the ions held, on the structure from r²SCAN", "program": "dft", "known_error": "In our tests of HSE06 on 19 crystals without moments, the electronic permittivity was typically 2% from the measured one, and at worst 35% too low."}, "notes": ["The indices and the reflectance, at normal incidence, hold well below the gap and above the vibrations, and the polarisability is by Clausius and Mossotti's relation. A single permittivity is a mean over directions, and the single index and the reflectance follow from the mean electronic permittivity. The principal indices are listed lowest first, and the birefringence is their spread.", "Tensors have x along a and y in the plane of a and b, and a Born tensor is that of the atom at its site's listed position, with a row for each direction of the field. An element's sites are numbered in the structure's order.", "The structure's stability wasn't tested in HSE06.", "The values leave out spin–orbit coupling.", "The remaining notes are on the crystal's structure and ground state.", "The gap in r²SCAN is typically 20 to 30% too narrow, by our tests."], "structure": {"cell": {"a": 7.644, "b": 7.741, "c": 10.881}, "sites": [["La", "4a", 0, 0, 0], ["La", "4c", 0.25, 0.25, 0.25], ["Y", "4d", 0.25, 0.25, 0.75], ["Sb", "4b", 0, 0, 0.5], ["O", "4e", 0, 0.25, 0.1296], ["O", "4e", 0, 0.25, 0.4436], ["O", "4e", 0, 0.25, 0.857], ["O", "16j", 0.1899, 0.0252, 0.6231]], "relaxed_in": "r²SCAN", "starting_structure": "a guess, made by putting other elements into another crystal's structure, and relaxing or resizing it with learned potentials"}, "values": {"electronic_permittivity": 3.84, "refractive_index": 1.96, "principal_refractive_indices": [1.953, 1.959, 1.969], "birefringence": 0.016, "reflectance_below_the_gap": 0.105, "electronic_polarisability_Å3_per_formula_unit": 18.7, "electronic_permittivity_tensor": [[3.81, 0, 0], [0, 3.88, 0], [0, 0, 3.84]], "born_charges_e": [{"site": "La1", "mean": 4.06, "tensor": [[3.77, 0, 0], [0, 4.55, -0.01], [0, 0.05, 3.85]]}, {"site": "La2", "mean": 4.11, "tensor": [[4.22, 0, 0.35], [0, 3.83, 0], [0.33, 0, 4.28]]}, {"site": "Y", "mean": 3.87, "tensor": [[3.56, 0, -0.27], [0, 4.02, 0], [-0.54, 0, 4.05]]}, {"site": "Sb", "mean": 4.9, "tensor": [[5.0, 0, 0], [0, 5.01, -0.7], [0, -0.24, 4.7]]}, {"site": "O1", "mean": -2.76, "tensor": [[-2.97, 0, 0], [0, -2.57, 0], [0, 0, -2.76]]}, {"site": "O2", "mean": -2.27, "tensor": [[-1.63, 0, 0], [0, -3.25, 0], [0, 0, -1.94]]}, {"site": "O3", "mean": -2.63, "tensor": [[-2.72, 0, 0], [0, -2.54, 0], [0, 0, -2.62]]}, {"site": "O4", "mean": -2.32, "tensor": [[-2.31, -0.04, -0.43], [-0.08, -2.26, -0.12], [-0.43, -0.14, -2.39]]}]}, "ground_state": {"method": "r²SCAN", "program": "dft", "energy_above_hull_meV_per_atom": 0, "magnetic_order": "none"}, "run_times": {"this_property": ["HSE06 single point (22 atoms, 2×2×2 k-mesh): 12 s on 16 vCPUs (AMD EPYC).", "HSE06 DFPT permittivity and Born charges with their ground state (22 atoms, 2×2×2 k-mesh, further k-points of its own for the field's response): 48 s on 16 vCPUs (AMD EPYC).", "Together these used 16 vCPU-minutes."]}}